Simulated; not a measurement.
{"formula": "RaMnO2", "space_group": "P3_121", "property": "magnetocrystalline anisotropy and orbital moments", "method": {"name": "r²SCAN with spin–orbit coupling, in the projected form, by second variation, without the spins' canting", "program": "dft", "known_error": "On insulators with first-row d³ or high-spin d⁵ ions in our tests, it missed the measured anisotropy by up to 0.35 meV per magnetic atom. On eight of those in the DFT code, second variation missed by up to 0.13 meV, which was half of that crystal's measured value, and gave the wrong sign for one with a tiny anisotropy. r²SCAN has no unique form for spins that can tilt. On 60 random magnets with small cells, in the DFT code but with older PAW data and coarser k-meshes, the spin–orbit part in its multicollinear form, which we trust less, differed from the projected form's by a median of 21%, and had the other sign for 6."}, "notes": ["Spin–orbit coupling is added to the collinear state by second variation. In r²SCAN the spin moments within atomic spheres are Mn ±3.72 μB. This calculation leaves out the U, so its moments and gap differ from the ground state's. Without spin–orbit coupling, and on a rough k-mesh, the gap is about 1.4 eV.", "With so heavy an element, second variation can be a third off a self-consistent result.", "The anisotropy is for 0 K, and includes the dipolar energy.", "The remaining notes are on the crystal's structure and ground state.", "Nearly all the compounds of Ra from which the hull is built are copies of like elements' compounds, so a missing competing phase is likelier than usual.", "In our tests on oxides of divalent Mn or Ni, the gap in r²SCAN with a U was mostly too narrow, by up to 1.8 eV.", "r²SCAN+U can choose the wrong magnetic order, or give one to a crystal that really has none."], "caution": "Some of these results are doubtful; see the notes after them.", "values": {"anisotropy_constant_MJ_per_m3": 0.12, "anisotropy_energy_meV_per_magnetic_atom": 0.054, "easy_axis": "c", "direction_is_clear_of_the_known_error": false}, "structure": {"cell": {"a": 6.028, "c": 7.037}, "sites": [["Ra", "3a", 0.3451, 0, "1/3"], ["Mn", "3b", 0.4015, 0, "5/6"], ["O", "6c", 0.1335, 0.6926, 0.9664]], "relaxed_in": "r²SCAN+U (U = 1.7 eV on Mn)", "starting_structure": "a guess, made by putting other elements into another crystal's structure, with its cell estimated from like compounds, by learned potentials and a fit to DFT's volumes"}, "ground_state": {"method": "r²SCAN+U", "program": "dft", "energy_above_hull_meV_per_atom": 0, "magnetic_order": "antiferromagnetic"}, "notes_on_the_results": {"notes": ["In the calculated order, spins are opposed in all of the Mn–Mn pairs at 3.96 Å and in all at 4.80 Å. The real crystal's pattern can be another.", "The easy axis comes out as c. Spins at right angles to it, along a, cost 0.054 meV per magnetic atom more, so K = 0.117 MJ/m³. In our tests on insulators semilocal functionals have missed by as much as this K, so which direction is easiest is in some doubt.", "In meV per magnetic atom, the energy along a less that along c is made of +0.051 from spin–orbit coupling in second variation and +0.003 from the dipolar fields between the atoms (without a sample's shape). Half the change in each element's spin–orbit energy is Ra +0.015, Mn +0.032, O +0.002. That splits what two elements cause together equally between them, and would add up to the first part if second order were exact.", "Orbital moments projected on orthogonalised (Löwdin) atomic orbitals are all under 0.002 μB.", "The dipolar part is summed over the spin density of the run without spin–orbit coupling. It leaves out each atom's field on itself, taking an atom to be all the points that lie nearest to it. With touching spheres as the atoms, it would be +0.005 meV per magnetic atom, in place of +0.003.", "In its projected form, r²SCAN sees the spin density only along the direction that is being tested, so a tilt of the spins away from that direction has no exchange field. Symmetry lets the spins cant when they lie along some of these directions. The projected form leaves out the energy of that canting, which can exceed the whole anisotropy, and reverse its sign. Second variation in the multicollinear form, which includes canting but can also give an ion a false anisotropy, above all one of spin ½, would make the whole energy along a less that along c +0.055 meV per magnetic atom, in place of +0.054.", "The finest k-mesh has 288 points, with a smearing of 0.05 eV. The directions are compared by their free energies at that smearing. The PAW data and the cutoff, of 594 eV, are the defaults of the DFT code."]}, "run_times": {"this_property": ["r²SCAN single point (24 atoms, 36 k-points, spin-polarised): 16 s on 8 vCPUs (Intel Xeon).", "NumPy and SciPy, dipolar sum over the spin density: 11 s on 8 vCPUs (Intel Xeon).", "r²SCAN single point with force-theorem magnetic anisotropy, continued from the converged state, 3 runs (24 atoms, 36 k-points, spin-polarised): from 52 s to 3.7 min (288-point k-mesh for the non-self-consistent bands) on 8 vCPUs (Intel Xeon), summing to 7.8 min.", "Together these used 66 vCPU-minutes."]}}